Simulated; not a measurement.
{"formula": "SrMg2InGa", "space_group": "I4mm", "property": "electric field gradients and quadrupole couplings", "method": {"name": "r²SCAN", "program": "dft", "known_error": "In our tests on 74 crystals, 83 quadrupole couplings of various elements lay typically 10% from the measured ones, and within 25% four times in five, though small ones can be far off."}, "notes": ["The gradients are for atoms at rest. Vzz is the tensor's principal value of largest size. A coupling is the size of eQVzz/h, for the isotope's tabulated quadrupole moment Q (Stone, IAEA, INDC(NDS)-0833, 2021).", "Spin–orbit coupling is left out, which can move the gradients at and beside In. In our tests it moved some heavy elements' by next to nothing, and Bi's in Bi₂Se₃ by over half."], "caution": "Some of these results are doubtful; see the notes after them.", "structure": {"cell": {"a": 4.629, "c": 12.149}, "sites": [["Sr", "2a", 0, 0, 0], ["Mg", "4b", 0, 0.5, 0.2373], ["In", "2a", 0, 0, 0.389], ["Ga", "2a", 0, 0, 0.6086]], "relaxed_in": "r²SCAN", "starting_structure": "a calculated one from the Open Quantum Materials Database"}, "values": {"sites": {"Sr": {"Vzz_1e21_V_per_m2": 2.97, "asymmetry": 0.0, "isotope": "87Sr", "quadrupole_coupling_size_MHz": 21.9, "highest_NQR_line_MHz": 3.65}, "Mg": {"Vzz_1e21_V_per_m2": 0.47, "asymmetry": 0.26, "isotope": "25Mg", "quadrupole_coupling_size_MHz": 2.27, "highest_NQR_line_MHz": 0.672}, "In": {"Vzz_1e21_V_per_m2": -4.01, "asymmetry": 0.0, "isotope": "115In", "quadrupole_coupling_size_MHz": 74.9, "highest_NQR_line_MHz": 12.5}, "Ga": {"Vzz_1e21_V_per_m2": 1.0, "asymmetry": 0.0, "Vzz_axis": "along c (towards a neighbouring In)", "isotope": "69Ga", "quadrupole_coupling_size_MHz": 4.16, "highest_NQR_line_MHz": 2.08}}}, "ground_state": {"method": "r²SCAN", "program": "dft", "energy_above_hull_meV_per_atom": 4, "magnetic_order": "none"}, "notes_on_the_results": {"notes": ["By Löwdin's projections, Ga's p orbital along the axis of Vzz holds 0.95 electrons, and the two across it 1.07 each on average. These counts move charge from anions to cations, so they compare only between sites with like neighbours, and to about 0.03 electron. In our tests an imbalance of under 0.2 electron followed the gradient poorly.", "At Sr, Mg and In, a coarser mesh of k-points may change the gradient by up to a quarter, or by 0.04 × 10²¹ V/m² where it is small."]}, "run_times": {"this_property": ["r²SCAN single point with electric field gradients, 2 runs (5 atoms): 19 s (1,600 k-points) and 30 s (3,087 k-points) on 4 vCPUs (AMD EPYC).", "r²SCAN single point (5 atoms, 800 k-points): 19 s on 4 vCPUs (AMD EPYC).", "Together these used 4.5 vCPU-minutes."]}}